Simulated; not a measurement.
{"formula": "Ba2IClF2", "space_group": "P4mm", "property": "refractive index and optical absorption", "method": {"name": "r²SCAN+rVV10 by independent particles, moved to HSE06's gap, without excitons, local fields, phonons or spin–orbit coupling", "program": "dft", "known_error": "In our tests on 54 crystals with direct gaps over 1.2 eV, it missed the refractive index measured below the gap by 3% on average, while Abbe numbers were about a quarter too high, and absorption near the edge was often only half the measured."}, "notes": ["If p, d or f levels of I form a band edge, spin–orbit coupling mixes them, which can shrink the spread between polarisations.", "The onsets rest on HSE06's gap, which is too narrow in such halides, and leave out excitons, which lower a real edge and so take back part of that error. In our tests on five, that gap lay from 1.5 eV under the measured edge of absorption to 0.3 above it.", "The remaining notes are on the crystal's structure and ground state.", "The gap of a halide in r²SCAN+rVV10 is typically 25 to 35% too narrow, by our tests.", "With spin–orbit coupling a gap in r²SCAN+rVV10 is usually too narrow, so it needn't be nearer the real one than the gap without."], "caution": "Some of these results are doubtful; see the notes after them.", "values": {"refractive_index_at_long_wavelengths": 1.79, "electronic_permittivity": 3.2, "refractive_index_at_589_nm": 1.82, "refractive_index_at_589_nm_by_polarisation": {"across c": 1.82, "along c": 1.8}, "birefringence_at_long_wavelengths": 0.021, "birefringence_at_589_nm": 0.023, "abbe_number": 39, "onset_of_direct_absorption_at_1_per_μm_eV": 5.69, "onset_above_band_gap_eV": 0.08, "onset_of_direct_absorption_at_10_per_μm_eV": 6.57, "direct_absorption_at_589_nm_per_μm": 0, "efficiency_of_an_ideal_solar_cell_0.5_μm_thick_by_direct_absorption_percent": 0.0}, "structure": {"cell": {"a": 4.455, "c": 8.033}, "sites": [["Ba", "1a", 0, 0, 0], ["Ba", "1b", 0.5, 0.5, 0.3557], ["I", "1a", 0, 0, 0.5596], ["Cl", "1b", 0.5, 0.5, 0.8852], ["F", "2c", 0.5, 0, 0.188]], "relaxed_in": "r²SCAN+rVV10", "starting_structure": "a calculated one, made by putting other elements into a structure from the Materials Project or the Crystallography Open Database and relaxing it with the learned potential PET-OMat"}, "ground_state": {"method": "r²SCAN+rVV10", "program": "dft", "energy_above_hull_meV_per_atom": 25, "magnetic_order": "none"}, "notes_on_the_results": {"notes": ["Every transition is moved up by 0.65 eV, which makes the least direct gap 5.61 eV, as in HSE06. That is also its band gap.", "The transition across r²SCAN+rVV10's least direct gap, at Γ, is allowed: its Kane energy 2|p|²/m is 1.58 eV, as a mean over polarisations (2.4 across c and 0.00 along c). That is summed over the 2 transitions within about 0.03 eV of the lowest.", "Some polarisation reaches 1 per μm at 5.65 eV, and at 6.72 eV all of them do, a spread of 1.07 eV. By axis, it is first reached at 5.65 eV across c and 6.72 eV along c.", "Up to 13 eV, the mean ε₂, smoothed by 0.1 eV, has peaks of 5.8 at 8.0 eV and 3.6 at 10.2 eV.", "Spin–orbit coupling, which is left out, narrows the least direct gap by 0.34 eV, and may move the onsets by as much."]}, "run_times": {"this_property": ["HSE06 single point with band energies (6 atoms, 75 k-points, bands at 3 k-points): 12 s on 16 vCPUs (Intel Xeon).", "r²SCAN+rVV10 single point with independent-particle optics (6 atoms, 100 k-points, 50-point k-mesh for the optics, 69 bands, k·p interpolation between the k-points): 24 s on 4 vCPUs (Intel Xeon).", "r²SCAN+rVV10 single point with independent-particle optics (6 atoms, 100 k-points, 1 k-point for the optics, 27 empty bands): 16 s on 4 vCPUs (Intel Xeon).", "Together these used 5.9 vCPU-minutes."]}}